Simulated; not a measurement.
{"formula": "SrAu4Ga8Si", "space_group": "P4mm", "property": "orbital make-up of the electronic states", "method": {"name": "r²SCAN, with Löwdin's projections of the states", "program": "our DFT code", "known_error": "In our tests on 61 crystals, our DFT code and VASP agreed within 0.05 eV on a centre and 1 point on a share nine times in ten, but another choice of orbitals often changes a share by 10 to 60% of itself, and typically moves a centre by 0.1 eV, or by 0.3 for an early metal's d and 0.7 for a metal's p."}, "notes": ["Our DFT code projects the states on free atoms' orbitals, made orthogonal by Löwdin's method, and our own script averages over energy, so counts and shares are approximate.", "A shell's centre is the mean energy of the middle 80% of its filled states, over all its element's atoms, and its marks are the means around their 10% and 90% points. Its count includes its share of the bonds, so a formally empty shell has one too.", "Energies are from the Fermi level, and states are counted down to −12 eV, or −17 for Ga 4s, Ga 4p and Si 3p. A shell may have gaps between its marks, so its centre is a mean and needn't be a level. Weight in a distant band can pull a mark far out, and the centre too.", "Densities of states are of both spins, and are converged to about 5%, except beside narrow peaks and in dips. Those at the Fermi level are averaged over about 0.1 eV, so beside a steep edge they take in its tail.", "The rest of the states lies in shells that aren't named, such as most elements' outer s, or in no orbital, as between the atoms. Most metals' empty p shells aren't projected on, so their neighbours' counts and shares take in part of that weight.", "The empty d shell of Sr is projected on for the shares, and not for the counts.", "The d shell of Sr is wide enough to take in part of the neighbours' states, so its weight at the Fermi level can be too high.", "These states are calculated without spin–orbit coupling, which would split Au 5d."], "values": {"filled_shells": {"Au 5d": {"electrons_per_atom": 9.5, "centre_eV": -5.67, "lower_mark_eV": -7.0, "upper_mark_eV": -4.3}, "Ga 4s": {"electrons_per_atom": 1.2, "centre_eV": -6.32, "lower_mark_eV": -9.9, "upper_mark_eV": -1.4}, "Ga 4p": {"electrons_per_atom": 2.1, "centre_eV": -3.89, "lower_mark_eV": -8.6, "upper_mark_eV": -0.6}, "Si 3p": {"electrons_per_atom": 3.2, "centre_eV": -3.49, "lower_mark_eV": -7.3, "upper_mark_eV": -0.8}}, "states_at_the_fermi_level_per_eV_per_atom": 0.31, "mean_states_per_eV_per_atom_in_ranges_from_the_fermi_level": {"−1.5 to 0 eV": 0.34, "−0.3 to 0 eV": 0.31, "0 to 0.3 eV": 0.3, "0 to 1.5 eV": 0.29}, "shares_at_the_fermi_level_percent": {"Ga 4p": 53, "Ga 4s": 15, "Si 3p": 8, "Sr 4d": 8, "Au 5d": 7, "the rest": 9}, "states_at_the_fermi_level_per_eV_per_atom_of_its_element": {"Sr 4d": 0.36, "Au 5d": 0.076, "Ga 4s": 0.081, "Ga 4p": 0.29, "Si 3p": 0.36}}, "structure": {"cell": {"a": 4.389, "c": 14.121}, "sites": [["Sr", "1a", 0, 0, 0], ["Au", "1a", 0, 0, 0.2884], ["Au", "1a", 0, 0, 0.7047], ["Au", "1b", 0.5, 0.5, 0.4946], ["Au", "1b", 0.5, 0.5, 0.9154], ["Ga", "2c", 0.5, 0, 0.1863], ["Ga", "2c", 0.5, 0, 0.3909], ["Ga", "2c", 0.5, 0, 0.602], ["Ga", "2c", 0.5, 0, 0.8107], ["Si", "1b", 0.5, 0.5, 0.0885]], "relaxed_in": "r²SCAN", "starting_structure": "a calculated one, made by putting other elements into a structure from the Materials Project or the Crystallography Open Database and relaxing it with the learned potential PET-OMat"}, "ground_state": {"method": "r²SCAN", "program": "our DFT code", "energy_above_hull_meV_per_atom": 8, "magnetic_order": "none"}, "notes_on_the_results": {"notes": ["Within 1.5 eV of the Fermi level the density of states, per eV and atom and averaged over about 0.1 eV, is highest (0.46) at +1.25 eV. Within 1.5 eV of the Fermi level it is lowest (0.21) at +0.70 eV."]}, "run_times": {"this_property": ["Our DFT code, r²SCAN single point with density of states, 2 runs (14 atoms, 192 k-points, 1,125-point k-mesh for the density of states): 47 to 53 s each on 16 vCPUs (AMD EPYC).", "Of these, the runs added for the analysis of the shells (methods run: r²SCAN) used 13 vCPU-minutes.", "Of these, the runs added for the analysis of the Fermi level (methods run: r²SCAN) used 14 vCPU-minutes.", "A calculation may also rest on runs that weren't added for it."]}}